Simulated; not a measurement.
{"formula": "AcHBrCl", "space_group": "R3m", "property": "refractive index and optical absorption", "method": {"name": "r²SCAN+rVV10 by independent particles, moved to HSE06's gap, without excitons, local fields, phonons or spin–orbit coupling", "program": "dft", "known_error": "In our tests on 54 crystals with direct gaps over 1.2 eV, it missed the refractive index measured below the gap by 3% on average, while Abbe numbers were about a quarter too high, and absorption near the edge was often only half the measured."}, "notes": ["Local fields would lower the index and the absorption most for light polarised perpendicular to its layers. In our tests on four layered semiconductors, that index less the one within the layers was 0.2 to 0.6 too high, so a large birefringence may be half the real one, and a small one many times too small or of the wrong sign.", "The onsets rest on HSE06's gap, which is too narrow in such halides, and leave out excitons, which lower a real edge and so take back part of that error. In our tests on five, that gap lay from 1.5 eV under the measured edge of absorption to 0.3 above it.", "Coordinates of k are in the reciprocal axes of the conventional cell.", "The remaining notes are on the crystal's structure and ground state.", "The gap of a halide in r²SCAN+rVV10 is typically 25 to 35% too narrow, by our tests."], "structure": {"cell": {"a": 4.258, "c": 19.942}, "sites": [["Ac", "3a", 0, 0, 0], ["H", "3a", 0, 0, 0.3342], ["Br", "3a", 0, 0, 0.7675], ["Cl", "3a", 0, 0, 0.5786]], "relaxed_in": "r²SCAN+rVV10", "starting_structure": "a calculated one from the Alexandria database"}, "values": {"refractive_index_at_long_wavelengths": 1.92, "electronic_permittivity": 3.68, "refractive_index_at_589_nm": 1.96, "refractive_index_at_589_nm_by_polarisation": {"across c": 1.99, "along c": 1.89}, "birefringence_at_long_wavelengths": 0.087, "birefringence_at_589_nm": 0.096, "abbe_number": 33, "onset_of_direct_absorption_at_1_per_μm_eV": 5.76, "onset_above_band_gap_eV": 0.25, "onset_of_direct_absorption_at_10_per_μm_eV": 5.91, "direct_absorption_at_589_nm_per_μm": 0, "efficiency_of_an_ideal_solar_cell_0.5_μm_thick_by_direct_absorption_percent": 0.0}, "ground_state": {"method": "r²SCAN+rVV10", "program": "dft", "energy_above_hull_meV_per_atom": 9, "magnetic_order": "none"}, "notes_on_the_results": {"notes": ["Every transition is moved up by 0.64 eV, which makes the least direct gap 5.61 eV, as in HSE06. The band gap in HSE06 is 5.52 eV, and without phonons nothing is absorbed between the two.", "The transition across r²SCAN+rVV10's least direct gap, at the zone-boundary point k = (0, 0, 1.5), is weak: its Kane energy 2|p|²/m is 0.02 eV, as a mean over polarisations (0.00 across c and 0.05 along c). The first transition at that point whose mean Kane energy is 1 eV or more lies 0.53 eV higher.", "Some polarisation reaches 1 per μm at 5.73 eV, and at 5.89 eV all of them do, a spread of 0.16 eV. By axis, it is first reached at 5.73 eV across c and 5.89 eV along c.", "Up to 13 eV, the mean ε₂, smoothed by 0.1 eV, has peaks of 6.6 at 6.5 eV, 5.6 at 7.6 eV, 6.3 at 8.6 eV and 6.8 at 9.4 eV.", "Spin–orbit coupling, which is left out, narrows the band gap by 0.11 eV, but hardly changes the least direct one."]}, "run_times": {"this_property": ["HSE06 single point with band energies (4 atoms, 49 k-points, bands at 4 k-points): 12 s on 16 vCPUs (AMD EPYC).", "r²SCAN+rVV10 single point with independent-particle optics, 2 runs (4 atoms, 196 k-points): 18 s (1 k-point for the optics, 24 empty bands) and 2.8 min (32 empty bands, k·p interpolation between the k-points) on 4 vCPUs (AMD EPYC).", "Together these used 16 vCPU-minutes."]}}